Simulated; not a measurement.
{"formula": "CsLiSO3·2H2O", "space_group": "Cm", "property": "dielectric response", "method": {"name": "r²SCAN perturbation theory, at 0 K", "program": "dft"}, "notes": ["Harmonic stretches of bonds to H lie several per cent above the real ones.", "Any group that turns in the real crystal, and would add to the static permittivity, is held here in one orientation.", "The indices and the reflectance, at normal incidence, hold well below the gap and above the vibrations, and the polarisability is by Clausius and Mossotti's relation. A single permittivity is a mean over directions, and the single index and the reflectance follow from the mean electronic permittivity. The principal indices are listed lowest first, and the birefringence is their spread.", "Tensors have x along a and y in the plane of a and b, and a Born tensor is that of the atom at its site's listed position, with a row for each direction of the field. An element's sites are numbered in the structure's order.", "The listed frequencies are harmonic, at Γ and transverse, with each degenerate set given once. Stability away from Γ wasn't calculated.", "The static permittivity is for a cell that keeps its shape, so it leaves out any part from a piezoelectric strain.", "The remaining notes are on the crystal's structure and ground state.", "The gap in r²SCAN is typically 20 to 30% too narrow, by our tests."], "values": {"static_permittivity": 5.65, "electronic_permittivity": 2.39, "ionic_permittivity": 3.26, "refractive_index": 1.55, "principal_refractive_indices": [1.534, 1.548, 1.554], "birefringence": 0.02, "reflectance_below_the_gap": 0.046, "electronic_polarisability_Å3_per_formula_unit": 11.5, "static_permittivity_tensor": [[5.46, 0, -0.01], [0, 5.69, 0], [-0.01, 0, 5.8]], "electronic_permittivity_tensor": [[2.39, 0, -0.02], [0, 2.41, 0], [-0.02, 0, 2.36]], "born_charges_e": [{"site": "Cs", "mean": 1.31, "tensor": [[1.44, 0, 0.06], [0, 1.35, 0], [0.07, 0, 1.12]]}, {"site": "Li", "mean": 1.06, "tensor": [[1.05, 0, 0.12], [0, 1.21, 0], [0.05, 0, 0.92]]}, {"site": "H1", "mean": 0.63, "tensor": [[0.83, 0, -0.6], [0, 0.32, 0], [-0.52, 0, 0.74]]}, {"site": "H2", "mean": 0.6, "tensor": [[0.25, 0, 0.33], [0, 0.37, 0], [0.15, 0, 1.19]]}, {"site": "H3", "mean": 0.62, "tensor": [[0.35, -0.05, -0.13], [-0.02, 0.78, 0.43], [-0.08, 0.33, 0.73]]}, {"site": "S", "mean": 2.11, "tensor": [[2.63, 0, -0.06], [0, 2.66, 0], [-0.2, 0, 1.03]]}, {"site": "O1", "mean": -1.17, "tensor": [[-0.92, 0, 0.16], [0, -1.4, 0], [0.13, 0, -1.2]]}, {"site": "O2", "mean": -1.2, "tensor": [[-1.13, 0, 0.04], [0, -0.95, 0], [0.11, 0, -1.53]]}, {"site": "O3", "mean": -1.56, "tensor": [[-2.35, 0, -0.62], [0, -0.99, 0], [-0.03, 0, -1.35]]}, {"site": "O4", "mean": -1.51, "tensor": [[-1.25, 0.51, 0.42], [0.46, -2.06, -0.84], [0.2, -0.34, -1.2]]}], "infrared_active_frequencies_cm-1": [55, 64, 77, 84, 107, 139, 144, 202, 205, 224, 254, 272, 416, 424, 482, 488, 494, 571, 626, 737, 751, 783, 839, 840, 933, 933, 954, 1660, 1689, 3303, 3343, 3424, 3435], "permittivity_that_each_adds": [0.73, 0.02, 0.61, 0.55, 0.09, 0.03, 0.03, 0.0, 0.06, 0.19, 0.12, 0.07, 0.16, 0.02, 0.01, 0.03, 0.07, 0.02, 0.02, 0.01, 0.04, 0.03, 0.01, 0.03, 0.11, 0.1, 0.03, 0.0, 0.01, 0.02, 0.01, 0.01, 0.01], "other_optical_frequencies_cm-1": [], "highest_polar_longitudinal_frequency_cm-1": 3465}, "structure": {"cell": {"a": 11.914, "b": 5.655, "c": 4.766, "beta": 108.67}, "sites": [["Cs", "2a", 0, 0, 0], ["Li", "2a", 0.3216, 0, 0.3788], ["H", "2a", 0.5413, 0, 0.4515], ["H", "2a", 0.5417, 0, 0.7859], ["H", "4b", 0.2363, 0.1347, 0.7816], ["S", "2a", 0.7405, 0, 0.2804], ["O", "2a", 0.2247, 0, 0.6454], ["O", "2a", 0.4903, 0, 0.5781], ["O", "2a", 0.6044, 0, 0.1691], ["O", "4b", 0.2763, 0.2841, 0.1341]], "relaxed_in": "r²SCAN", "starting_structure": "a measured one from the Crystallography Open Database"}, "ground_state": {"method": "r²SCAN", "program": "dft", "energy_above_hull_meV_per_atom": 45, "magnetic_order": "none"}, "notes_on_the_results": {"notes": ["Of the 3.26 that the ions add to the mean permittivity, 0.73 comes from the vibration at 55 cm⁻¹ (kinetic energy 48% Cs, 34% O and 14% S), 0.61 from that at 77 cm⁻¹ (69% O and 27% Cs) and 0.55 from that at 84 cm⁻¹ (50% O and 41% Cs). The polar vibrations' mean frequency, weighted by what each adds and taken over inverse squares, is 85 cm⁻¹.", "The lowest optical vibration's kinetic energy is 48% Cs, 34% O and 14% S, and the highest one's 96% H."], "on_the_method": {"known_error": "In our tests against measurements, in r²SCAN, electronic permittivities of main-group and closed-shell compounds were typically 4% too high (65 crystals), and static ones under 20 were 4% off (85, mostly measured at room temperature), but no tested crystal was molecular or hydrogen-bonded."}}, "run_times": {"this_property": ["r²SCAN DFPT Γ-point phonons, permittivity and Born charges with their ground state (12 atoms, 60 k-points, further k-points of its own for the field's response): 18 s on 16 vCPUs (AMD EPYC)."]}}